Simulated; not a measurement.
{"formula": "KPb2Br5", "space_group": "I4/mcm", "property": "surface energy and band edges", "of": {"face": "(0 0 1)", "termination": "half a plane of K, with 2 Br at 1.55 Å beneath it as cut"}, "method": {"name": "r²SCAN+rVV10 on a slab, with HSE06 for the band edges that are marked so", "program": "dft", "known_error": "In our tests on ten faces, ionisation energies were on average 0.4 eV off in HSE06 and 0.8 in r²SCAN, and up to 1.1 and 1.7 too low (MgO), and seven faces' affinities 0.3 and 0.4 eV off on average, and up to 0.9 and 1.2; the surface energy is untested."}, "notes": ["The cut leaves half of one plane on each side, and a face that ends in a whole plane can have very different values.", "The cut breaks 14.3 K–Br (3.51 to 3.53 Å) bonds per nm², for the two new faces together.", "The slab is bare and stoichiometric. A learned potential (PET-OMat) chose its cut and starting positions, from which r²SCAN+rVV10 relaxed it, with its middle held. A reconstruction may have been missed.", "The remaining notes are on the crystal's structure and ground state.", "Without spin–orbit coupling, the gap in r²SCAN+rVV10 of a halide of Tl or Pb is typically about 10% too narrow.", "With spin–orbit coupling a gap in r²SCAN+rVV10 is usually too narrow, so it needn't be nearer the real one than the gap without."], "values": {"surface_energy_J_per_m2": 0.22, "ionisation_energy_eV": 5.79, "electron_affinity_eV": 2.47, "ionisation_energy_hse06_eV": 6.12, "electron_affinity_hse06_eV": 2.34, "gap_at_face_eV": 3.31, "tensile_surface_stress_averaged_over_directions_N_per_m": -0.1, "outer_atoms_move_out_from_slab_middle_A": {"K": -0.44}}, "structure": {"cell": {"a": 8.353, "c": 14.127}, "sites": [["K", "4a", 0, 0, 0.25], ["Pb", "8h", 0.1622, 0.6622, 0], ["Br", "4c", 0, 0, 0], ["Br", "16l", 0.156, 0.656, 0.3596]], "relaxed_in": "r²SCAN+rVV10", "starting_structure": "a calculated one from the Materials Cloud three-dimensional crystals database, as copied in the data set Massive Atomic Diversity", "slab": {"atoms": 48, "thickness_A": 21.2, "surface_cell": {"a": 8.35, "b": 8.35, "gamma": 90.0}}}, "ground_state": {"method": "r²SCAN+rVV10", "program": "dft", "energy_above_hull_meV_per_atom": 0, "magnetic_order": "none"}, "notes_on_the_results": {"notes": ["The values leave out spin–orbit coupling, which takes the crystal's gap from 3.31 to 2.72 eV, and can move both band edges."]}, "run_times": {"this_property": ["The learned potential PET-OMat, first guess at the structure, which DFT may not use (16 atoms): 10 s on 4 vCPUs (AMD EPYC).", "The learned potential PET-OMat, screening and relaxations of candidate slabs, 3 runs (at most 128 atoms): from 1.7 min (1 face) to 12 min (13 faces) on 16 vCPUs (AMD EPYC), summing to 16 min.", "r²SCAN+rVV10 relaxation in a fixed cell, 8 runs (4 k-points, cell with vacuum): from 21 s (48 atoms, 4 steps) to 98 s (96 atoms, 6 steps) on 16 vCPUs (AMD EPYC), summing to 7.9 min.", "r²SCAN+rVV10 single point, 12 runs: from 11 s (32 atoms, 9 k-points, cell with vacuum) to 56 s (96 atoms, 6 k-points, cell with vacuum) on 16 vCPUs (AMD EPYC), summing to 5.5 min.", "r²SCAN+rVV10 single point, 3 runs: from 13 s (16 atoms, 36 k-points) to 30 s (32 atoms, 4 k-points, cell with vacuum) on 4 vCPUs (AMD EPYC), summing to 61 s.", "r²SCAN+rVV10 single point with band energies, 4 runs (cell with vacuum): from 27 s (48 atoms, 9 k-points, bands at 11 k-points) to 2.7 min (96 atoms, 6 k-points, bands at 14 k-points) on 16 vCPUs (AMD EPYC), summing to 6.8 min.", "r²SCAN+rVV10 single point with band energies (16 atoms, 16 k-points, bands at 1 k-point): 8 s on 4 vCPUs (AMD EPYC).", "HSE06 single point with band energies (16 atoms, 16 k-points, bands at 1 k-point): 18 s on 16 vCPUs (AMD EPYC).", "HSE06 single point, 4 runs (cell with vacuum): from 55 s (32 atoms, 4 k-points) to 2.5 min (48 atoms, 4 k-points) on 16 vCPUs (AMD EPYC), summing to 7.5 min.", "Together these used 12 vCPU-hours.", "These runs were for 4 cuts of its faces together."]}}